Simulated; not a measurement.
{"formula": "Ag3(AsO4)2", "space_group": "P1", "property": "effective masses", "method": {"name": "r²SCAN without spin–orbit coupling or phonons, as the bare bands' conductivity masses, averaged over each edge's carriers at 300 K", "program": "The DFT code and BoltzTraP2 26.3.1"}, "notes": ["A carrier's mass is the harmonic mean over directions.", "The distance to the next band is the least at one k-point, among the states within 0.1 eV of the edge.", "A density-of-states mass is that of one band with both spins which would hold as many carriers.", "The moments are held in their order, which a real crystal may have lost at 300 K. Another order, even of nearly the same energy, can halve or double a heavy mass.", "Coordinates of k are in the reciprocal axes of the conventional cell.", "The remaining notes are on the crystal's structure and ground state.", "r²SCAN can choose the wrong magnetic order, or give one to a crystal that really has none."], "caution": "Some of these results are doubtful; see the notes after them.", "structure": {"cell": {"a": 5.747, "b": 5.919, "c": 5.991, "alpha": 93.48, "beta": 92.66, "gamma": 94.04}, "sites": [["Ag", "1a", 0, 0, 0], ["Ag", "1a", 0.2471, 0.498, 0.8554], ["Ag", "1a", 0.5368, 0.3061, 0.3469], ["As", "1a", 0.0194, 0.4906, 0.3498], ["As", "1a", 0.4885, 0.9954, 0.8379], ["O", "1a", 0.1635, 0.6516, 0.1699], ["O", "1a", 0.2289, 0.3699, 0.512], ["O", "1a", 0.2395, 0.8348, 0.739], ["O", "1a", 0.3398, 0.1864, 0.0182], ["O", "1a", 0.6438, 0.1478, 0.6695], ["O", "1a", 0.6567, 0.8373, 0.9934], ["O", "1a", 0.8155, 0.6024, 0.4977], ["O", "1a", 0.8583, 0.2631, 0.2013]], "relaxed_in": "r²SCAN", "starting_structure": "a calculated one from the Alexandria database"}, "values": {"electron_mass_mₑ": 4.1, "electron_masses_by_direction_mₑ": {"at 15° from [101]": 2.7, "at 16° from [10−1]": 3.7, "at 2° from b": 11}, "electron_density_of_states_mass_mₑ": 3.9, "effective_density_of_conduction_states_at_300_K_per_cm3": 1.9e+20, "conduction_bottom_at": "zone-boundary point k = (0, 0.5, −0.5)", "distance_to_the_next_conduction_band_of_its_spin_eV": 0.14, "distance_to_the_conduction_bottom_of_the_other_spin_eV": 0.06, "hole_mass_mₑ": 3.6, "hole_masses_by_direction_mₑ": {"at 9° from a": 2.7, "at 8° from c": 3.1, "at 11° from the normal to the ac plane": 7.4}, "hole_density_of_states_mass_mₑ": 3.3, "effective_density_of_valence_states_at_300_K_per_cm3": 1.5e+20, "valence_top_at": "near k = (0.4, 0.4, 0.18)", "distance_to_the_next_valence_band_of_its_spin_eV": 0.16, "distance_to_the_valence_top_of_the_other_spin_eV": 0.1}, "ground_state": {"method": "r²SCAN", "program": "dft", "energy_above_hull_meV_per_atom": 115, "magnetic_order": "ferrimagnetic"}, "notes_on_the_results": {"notes": ["The gap of these bands, 0.42 eV, is well under HSE06's, 1.69, so their edges may be other states than the real ones, or have other shapes.", "The remaining notes are on the crystal's structure and ground state.", "The crystal's relaxation moved far from the starting structure.", "The crystal's relaxation began in space group R3 with 13 atoms in the primitive cell, and didn't keep that symmetry.", "Another structure of this formula, one built by analogy with a form of Cu₃As₂O₈, in space group P2_1/c, lies 75 meV per atom below the crystal.", "Against the structure on which the magnetic orders were first compared, the lowest one's relaxation strains the crystal by up to 6.6% and shifts atoms by up to 0.53 Å.", "Without a U, the gap in r²SCAN of a compound with moments on an open d shell can be several times too narrow."], "on_the_method": {"known_error": "We have no test on magnets or on bands as narrow as its electrons' and holes', whose masses depend strongly on the functional, and whose real carriers often hop as small polarons."}}, "run_times": {"this_property": ["r²SCAN single point with band energies, 6 runs (13 atoms, 256 k-points, spin-polarised): from 46 s (bands at 1 k-point) to 5.3 min (bands at 320 k-points) on 16 vCPUs (Intel Xeon), summing to 11 min.", "BoltzTraP2, band interpolation and Boltzmann transport (13 atoms, 7 bands, 445 irreducible k-points): 9 s on 4 vCPUs (AMD EPYC).", "Together these used 3.0 vCPU-hours."]}}